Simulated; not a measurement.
{"formula": "Hf3SiO8", "space_group": "I-42m", "property": "quasiparticle band gap", "method": {"name": "G₀W₀ from r²SCAN, without phonons or spin–orbit coupling, but for the values that name the coupling", "program": "dft", "known_error": "In our tests on 47 oxides of early transition metals, G₀W₀ from r²SCAN was nearly always too wide: by 0.3 eV on average against ten band gaps, and by 1.2 against 37 edges of absorption. With Ti, V or Cr that is probably partly because our basis is incomplete."}, "notes": ["Those differ slightly, which adds to the error of any difference between the runs, and can by itself fail a check.", "For the gap with spin–orbit coupling, each band edge is moved as the coupling moves it in r²SCAN.", "Excitons absorb light below this gap: by some tens of meV in a covalent semiconductor, by up to several tenths of an eV in an oxide, and by 1 to 4 eV where molecular ions or separate groups, such as NO₂⁻ or VO₄³⁻, hold them.", "The DFT code gives the quasiparticle levels, and our own scripts extrapolate them in plane waves and k-points and interpolate them onto a denser mesh of k-points.", "Coordinates of k are in the reciprocal axes of the conventional cell."], "values": {"band_gap_eV": 6.92, "gap_type": "indirect", "valence_top_at": "zone-boundary point k = (0, 0, 1)", "conduction_bottom_at": "zone-boundary point k = (0.5, 0.5, 0)", "least_direct_gap_eV": 7.16, "least_direct_gap_at": "zone-boundary point k = (0, 0, 1)", "numerical_error_eV": 0.09, "quasiparticle_weight_at_valence_top": 0.79, "quasiparticle_weight_at_conduction_bottom": 0.83, "gap_between_the_same_states_in_r²SCAN_eV": 5.15, "gap_between_the_same_states_with_bare_exchange_eV": 15.6, "band_gap_with_spin_orbit_eV": 6.91, "least_direct_gap_with_spin_orbit_eV": 7.15}, "structure": {"cell": {"a": 4.934, "c": 10.405}, "sites": [["Hf", "2a", 0, 0, 0], ["Hf", "4d", 0, 0.5, 0.25], ["Si", "2b", 0, 0, 0.5], ["O", "8i", 0.19, 0.19, 0.1614], ["O", "8i", 0.2026, 0.2026, 0.4162]], "relaxed_in": "r²SCAN", "starting_structure": "an ordered model of a disordered alloy, made by putting other elements into a structure from the Materials Project or the Crystallography Open Database and relaxing it with the learned potential PET-OMat"}, "ground_state": {"method": "r²SCAN", "program": "dft", "energy_above_hull_meV_per_atom": 58, "band_gap_eV": 5.15, "band_gap_with_spin_orbit_eV": 5.14, "magnetic_order": "none"}, "notes_on_the_results": {"notes": ["On 64 k-points, with the screening and the empty bands cut off at 100 eV, G₀W₀'s gap is an unconverged 6.50 eV. Extrapolating the mesh, from 16 and 64 points, changes that by 0.00 eV. Extrapolating the basis, by runs with harder PAW files and cutoffs of up to 260 eV on a coarser mesh, and by a remainder that is fitted to higher cutoffs in small cells, changes it by +0.42 eV. The numerical error is about ±0.09 eV, mostly from the basis.", "Spin–orbit coupling changes r²SCAN's gap by under 0.02 eV."]}, "run_times": {"this_property": ["G₀W₀@r²SCAN quasiparticle energies with their ground state, 3 runs (12 atoms, 353 bands, 100 eV screening cutoff): from 20 s (16 k-points) to 83 s (4×4×4 k-mesh) on 4 vCPUs (Intel Xeon), summing to 2.1 min.", "G₀W₀@r²SCAN quasiparticle energies with their ground state, 2 runs (12 atoms, 16 k-points): 4.4 min (374 bands, 105 eV screening cutoff) and 9.8 min (675 bands, 165 eV screening cutoff) on 4 vCPUs (Intel Xeon).", "G₀W₀@r²SCAN quasiparticle energies with their ground state (12 atoms, 16 k-points, 1,271 bands, 260 eV screening cutoff): 13 min on 16 vCPUs (AMD EPYC).", "r²SCAN single point with band energies, 2 runs (12 atoms, 75 k-points): 8 s (bands at 1 k-point) and 12 s (bands at 7 k-points) on 4 vCPUs (Intel Xeon).", "r²SCAN+SOC single point with band energies (12 atoms, 75 k-points, with a search for the band edges over many further k-points): 13 s on 16 vCPUs (AMD EPYC).", "Together these used 4.7 vCPU-hours."]}}